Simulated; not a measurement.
{"formula": "C8H7CoN3O2S2", "space_group": "P-1", "property": "refractive index and optical absorption", "method": {"name": "r²SCAN+rVV10 by independent particles, moved to HSE06's gap, without excitons, local fields, phonons or spin–orbit coupling", "program": "dft", "known_error": "We have no test on magnets, and in our tests on 54 other crystals with direct gaps over 1.2 eV, it missed the refractive index measured below the gap by 3% on average."}, "notes": ["The onsets share the error of HSE06's gap. In our tests on 44 magnetic insulators of 3d metals, HSE06 missed the measured gap, mostly an edge of absorption, by 0.7 eV on average, and was usually too wide.", "The remaining notes are on the crystal's structure and ground state.", "Without a U, the gap in r²SCAN+rVV10 of a compound with moments on an open d shell can be several times too narrow.", "r²SCAN+rVV10 can choose the wrong magnetic order, or give one to a crystal that really has none."], "caution": "Some of these results are doubtful; see the notes after them.", "structure": {"cell": {"a": 7.373, "b": 8.242, "c": 10.074, "alpha": 71.74, "beta": 68.83, "gamma": 79.08}, "sites": [["Co", "2i", 0.1284, 0.1559, -0.0073], ["C", "2i", 0.0498, 0.8188, 0.3508], ["C", "2i", 0.1137, 0.7024, 0.4588], ["C", "2i", 0.1697, 0.5455, 0.8504], ["C", "2i", 0.2402, 0.5597, 0.426], ["C", "2i", 0.2376, 0.6666, 0.1767], ["C", "2i", 0.3068, 0.5457, 0.281], ["C", "2i", 0.405, 0.2926, 0.5122], ["C", "2i", 0.4779, 0.0499, 0.1418], ["O", "2i", 0.0313, 0.9094, 0.1147], ["O", "2i", 0.2856, 0.4456, 0.5387], ["N", "2i", 0.1083, 0.7972, 0.2134], ["N", "2i", 0.1567, 0.3983, 0.8777], ["N", "2i", 0.3794, 1.0422, 0.8831], ["H", "2i", 0.0637, 0.7184, 0.5696], ["H", "2i", 0.0503, 0.0694, 0.6337], ["H", "2i", 0.2777, 0.6639, 0.0629], ["H", "2i", 0.3415, 0.2277, 0.462], ["H", "2i", 0.4082, 0.4412, 0.2479], ["H", "2i", 0.4486, 0.6765, 0.5611], ["H", "2i", 0.4082, 0.2129, 0.6203], ["S", "2i", 0.1907, 0.7494, 0.8167], ["S", "2i", 0.2792, 0.1793, 0.1731]], "relaxed_in": "r²SCAN+rVV10", "starting_structure": "a measured one from the Crystallography Open Database"}, "values": {"refractive_index_at_long_wavelengths": 1.8, "electronic_permittivity": 3.23, "refractive_index_at_589_nm": 1.84, "refractive_index_at_589_nm_by_polarisation": {"at 33° from a": 1.68, "at 9° from c": 1.76, "at 42° from b": 2.05}, "birefringence_at_long_wavelengths": 0.331, "birefringence_at_589_nm": 0.361, "abbe_number": 26, "onset_of_direct_absorption_at_1_per_μm_eV": 3.62, "onset_above_band_gap_eV": 0.06, "onset_of_direct_absorption_at_10_per_μm_eV": 4.91, "direct_absorption_at_589_nm_per_μm": 0, "efficiency_of_an_ideal_solar_cell_0.5_μm_thick_by_direct_absorption_percent": 0.7}, "ground_state": {"method": "r²SCAN+rVV10", "program": "dft", "energy_above_hull_meV_per_atom": 362, "magnetic_order": "antiferromagnetic"}, "notes_on_the_results": {"notes": ["Every transition is moved up by 2.29 eV, which makes the least direct gap 3.59 eV, as in HSE06. The band gap in HSE06 is 3.56 eV, and without phonons nothing is absorbed between the two.", "The transition across r²SCAN+rVV10's least direct gap is forbidden or nearly so: its Kane energy 2|p|²/m is under 0.01 eV. The first transition at that point whose mean Kane energy is 1 eV or more lies 2.84 eV higher.", "Some polarisation reaches 1 per μm at 3.60 eV, and at 4.71 eV all of them do, a spread of 1.11 eV. The first polarisation lies at 38° from a and the last at 10° from c, 81° apart. In between, the strongest absorption falls back to 1.2 per μm, at 3.80 eV.", "Up to 11 eV, the mean ε₂, smoothed, has peaks of 0.39 at 4.0 eV, 1.4 at 5.2 eV, 3.6 at 7.0 eV and 4.2 at 7.9 eV.", "The shift exceeds the gap that it corrects, so the strength of the absorption near the edge is uncertain. Where that absorption is strong, the index is uncertain too, even at long wavelengths. In a magnet one shift for all transitions is crude, and those within an ion's own shell, which colour many such crystals, are missing. Local fields would lower the index and the absorption most for light polarised perpendicular to its layers. In our tests on four layered semiconductors, that index less the one within the layers was 0.2 to 0.6 too high, so a large birefringence may be half the real one, and a small one many times too small or of the wrong sign.", "The remaining notes are on the crystal's structure and ground state.", "The crystal's relaxation moved far from the starting structure.", "Its volume ends 6% smaller and its cell's a ends 6% shorter than in the measured structure from which it began. The calculation leaves out thermal and zero-point expansion."]}, "run_times": {"this_property": ["HSE06 single point with band energies (92 atoms, 8 k-points, bands at 4 k-points, spin-polarised): 2.7 min on 32 vCPUs (AMD EPYC).", "r²SCAN+rVV10 single point with independent-particle optics (92 atoms, 48 k-points, 264 empty bands, spin-polarised): 98 min on 32 vCPUs (AMD EPYC).", "r²SCAN+rVV10 single point with independent-particle optics (92 atoms, 48 k-points, 1 k-point for the optics, 133 empty bands, spin-polarised): 7.1 min on 16 vCPUs (AMD EPYC).", "Together these used 56 vCPU-hours."]}}